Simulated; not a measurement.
{"formula": "CaMg2Bi2", "space_group": "P-3m1", "property": "point defect", "of": {"defect": "Te on Bi's site"}, "method": {"name": "HSE06 supercell at one k-point, with the atoms held where r²SCAN+rVV10 left them after a search in PBEsol, and corrected for its size", "program": "VASP 6.6.1, with our DFT code for the band gap and the permittivities, and pydefect 0.10.1 for the correction", "known_error": "Twenty donors' levels were 0.13 eV from measured ones on average, but the eight deeper than 0.1 eV were 0.3 off and the worst 1.2."}, "notes": ["Charges from +1 to −1 were calculated, in a supercell of 50 atoms whose images lie 11.2 Å apart. There, at one mean-value k-point, away from Γ, VASP relaxed eight defect structures with PBEsol, and then, with r²SCAN+rVV10, the best at each charge that the defect held. A relaxation stops, often at its first step in the second functional, once it is predicted to gain under 4 meV more in the first or 8 meV in the second, and that gain is counted. One that runs out of steps may have up to 50 meV left. The size correction (after Kumagai and Oba) uses a static permittivity of 16.1 to 18.0 by axis.", "Only the nearest neighbours are listed, so longer bonds may be left out.", "A shallow level's depth isn't the hybrid's own, since the model takes its mass and permittivity from the study in r²SCAN.", "The remaining notes are on the crystal's structure and ground state.", "The ground state's two gaps alone don't show whether spin–orbit coupling has inverted the bands.", "Without spin–orbit coupling, the gap in r²SCAN+rVV10 of a compound of Pb, Bi or Po can be far wider than the real one, as it is in PbTe and Bi₂Te₃.", "With spin–orbit coupling a gap in r²SCAN+rVV10 is usually too narrow, unless the bands are inverted, so it needn't be nearer the real one than the gap without."], "caution": "Some of these results are doubtful; see the notes after them.", "structure": {"cell": {"a": 4.735, "c": 7.652}, "sites": [["Ca", "1a", 0, 0, 0], ["Mg", "2d", "1/3", "2/3", 0.3715], ["Bi", "2d", "1/3", "2/3", 0.7591]], "relaxed_in": "r²SCAN+rVV10", "starting_structure": "a measured one from the Crystallography Open Database"}, "values": {"host_band_gap_eV": 1.12, "stable_charges": [1, 0], "further_charges_may_be_stable": true, "transition_levels": [{"charges": "+1/0", "above_valence_band_eV": 1.12, "below_conduction_band_eV": 0.0, "kind": "shallow donor"}]}, "ground_state": {"method": "r²SCAN+rVV10", "program": "our DFT code", "energy_above_hull_meV_per_atom": 0, "magnetic_order": "none"}, "notes_on_the_results": {"notes": ["VASP then ran HSE06 on two of the defect's structures and on the perfect cell, with the atoms held. Those are the states that were stable in r²SCAN or might become so, and the hybrid hasn't tested any other charge. The valence-band top is the perfect cell's highest level, moved by r²SCAN's step from its k-point to the true top, and the gap of 1.1 eV is HSE06's by our DFT code. These values leave out spin–orbit coupling, which narrows the ground state's gap by 0.58 eV.", "As the Fermi level rises through the gap, the defect's charge goes from +1 to 0. (+1/0) is shallow: no deeper state of its electron was found, and a hydrogen-like model with a calculated band mass of 0.094 free-electron masses binds it by under 0.01 eV. No negative state was found to be stable in the gap.", "Counting from the valence-band top, the study from r²SCAN+rVV10's energies, in the same gap, has (+1/0) shallow, under 0.01 eV from the conduction-band bottom by a hydrogen-like model.", "At a charge of +1, it has 4 Mg at 2.95 Å and 3 Ca at 3.39 Å, where Bi had 4 Mg at 2.91 to 2.97 Å and 3 Ca at 3.30 Å.", "In HSE06 some of the charge is in a band at a charge of 0, so that state is left out.", "At a charge of −1 the extra electrons spread widely from each of the search's usual starting structures that settled in PBEsol, whose conduction band lies too low. So four distorted starting structures were relaxed again at a k-point where that band lies 0.36 eV higher. None gave a settled structure with those electrons localised in the gap. A DX centre isn't ruled out.", "These further numbers aren't settled. A state at a charge of 0 isn't counted, since some of the charge is in a band. If it is counted, then by HSE06's own states, at +1 and 0, (+1/0) lies 0.05 eV below the conduction-band bottom. The energy of so spread an electron depends on the cell. At its one k-point, the perfect crystal's lowest empty level lies 0.20 eV above the conduction-band bottom, and the electron gains up to 0.09 eV by exchange with itself."]}, "run_times": {"this_property": ["Our DFT code, r²SCAN single point, 2 runs (5 atoms): 6 s (75 k-points) and 9 s (288 k-points) on 4 vCPUs (Intel Xeon).", "Our DFT code, r²SCAN single point with band energies, 3 runs (5 atoms): from 6 s (75 k-points, bands at 25 k-points) to 10 s (75 k-points, bands at 68 k-points) on 4 vCPUs, summing to 22 s.", "Our DFT code, HSE06 single point (5 atoms, 144 k-points): 21 s on 16 vCPUs (AMD EPYC).", "Our DFT code, r²SCAN DFPT Γ-point phonons, permittivity and Born charges with their ground state (5 atoms, 196 k-points, further k-points of its own for the field's response): 39 s on 16 vCPUs (AMD EPYC).", "pydefect, finite-size charge corrections, 8 runs: 2 to 3 s each on 4 vCPUs, summing to 22 s.", "Its runs, timed or not, include those on the perfect crystal, and the semilocal search for the defect's structures."]}}